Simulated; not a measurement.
{"formula": "Ca2ScSbO6", "space_group": "P2_1/c", "property": "infrared spectrum", "method": {"name": "r²SCAN, from the harmonic vibrations at Γ and the Born charges", "program": "dft", "known_error": "In our tests of r²SCAN on 200 measured infrared and Raman lines of 41 crystals, half of the frequencies were within 1.6% and nine in ten within 7%, soft ones worst, but no intensity was compared with a measurement."}, "notes": ["By symmetry, the optical modes are 12Ag + 12Bg, seen in Raman spectra alone; and 17Au + 16Bu, seen in infrared spectra alone.", "The lines are at their harmonic, transverse frequencies. Stability away from Γ wasn't calculated. Intensities are areas, averaged over directions and for a mole of the formula as it's written. A relative one has the largest as 100, and is null where symmetry forbids the line. Brackets give the direction of the field that is absorbed. Only the main shares of the kinetic energy are given. A line with no motion named may still stretch bonds.", "The values leave out spin–orbit coupling.", "The remaining notes are on the crystal's structure and ground state.", "The gap in r²SCAN is typically 20 to 30% too narrow, by our tests."], "caution": "Some of these results are doubtful; see the notes after them.", "values": {"infrared_active_lines": 33, "strongest_line_cm-1": 617, "its_intensity_km_per_mol": 818, "total_intensity_km_per_mol": 8974, "highest_polar_longitudinal_frequency_cm-1": 752, "lines": [{"frequency_cm-1": 115, "symmetry": "Au (∥ b)", "relative_intensity": 1, "raman_active": false, "kinetic_energy": "Sb 43%, O 31%, Ca 22%"}, {"frequency_cm-1": 125, "symmetry": "Bu (⊥ b)", "relative_intensity": 21, "raman_active": false, "kinetic_energy": "Sb 45%, O 37%, Ca 16%"}, {"frequency_cm-1": 154, "symmetry": "Ag", "relative_intensity": null, "raman_active": true, "kinetic_energy": "O 76%, Ca 24%"}, {"frequency_cm-1": 158, "symmetry": "Au (∥ b)", "relative_intensity": 5, "raman_active": false, "kinetic_energy": "Ca 67%, Sc 18%"}, {"frequency_cm-1": 165, "symmetry": "Bu (⊥ b)", "relative_intensity": 9, "raman_active": false, "kinetic_energy": "Ca 62%, Sc 24%"}, {"frequency_cm-1": 175, "symmetry": "Ag", "relative_intensity": null, "raman_active": true, "kinetic_energy": "Ca 79%, O 21%"}, {"frequency_cm-1": 176, "symmetry": "Au (∥ b)", "relative_intensity": 0, "raman_active": false, "kinetic_energy": "Sb 41%, Ca 39%"}, {"frequency_cm-1": 179, "symmetry": "Bu (⊥ b)", "relative_intensity": 47, "raman_active": false, "kinetic_energy": "Ca 48%, Sb 27%"}, {"frequency_cm-1": 180, "symmetry": "Bg", "relative_intensity": null, "raman_active": true, "kinetic_energy": "O 53%, Ca 47%"}, {"frequency_cm-1": 182, "symmetry": "Au (∥ b)", "relative_intensity": 6, "raman_active": false, "kinetic_energy": "Sb 44%, Ca 31%"}, {"frequency_cm-1": 182, "symmetry": "Ag", "relative_intensity": null, "raman_active": true, "kinetic_energy": "Ca 91%"}, {"frequency_cm-1": 193, "symmetry": "Bg", "relative_intensity": null, "raman_active": true, "kinetic_energy": "Ca 56%, O 44%"}, {"frequency_cm-1": 205, "symmetry": "Bu (⊥ b)", "relative_intensity": 50, "raman_active": false, "kinetic_energy": "Ca 52%, O 33%"}, {"frequency_cm-1": 213, "symmetry": "Bg", "relative_intensity": null, "raman_active": true, "kinetic_energy": "O 65%, Ca 35%"}, {"frequency_cm-1": 222, "symmetry": "Au (∥ b)", "relative_intensity": 38, "raman_active": false, "kinetic_energy": "Ca 60%, O 15%"}, {"frequency_cm-1": 223, "symmetry": "Bg", "relative_intensity": null, "raman_active": true, "kinetic_energy": "Ca 55%, O 45%"}, {"frequency_cm-1": 242, "symmetry": "Bg", "relative_intensity": null, "raman_active": true, "kinetic_energy": "Ca 75%, O 25%"}, {"frequency_cm-1": 245, "symmetry": "Au (∥ b)", "relative_intensity": 5, "raman_active": false, "kinetic_energy": "O 45%, Sc 36%"}, {"frequency_cm-1": 249, "symmetry": "Au (∥ b)", "relative_intensity": 0, "raman_active": false, "kinetic_energy": "O 65%, Sc 23%"}, {"frequency_cm-1": 258, "symmetry": "Ag", "relative_intensity": null, "raman_active": true, "kinetic_energy": "Ca 76%, O 24%"}, {"frequency_cm-1": 270, "symmetry": "Ag", "relative_intensity": null, "raman_active": true, "kinetic_energy": "O 87%"}, {"frequency_cm-1": 276, "symmetry": "Bu (⊥ b)", "relative_intensity": 73, "raman_active": false, "kinetic_energy": "O 46%, Sc 32%, Sb 15%"}, {"frequency_cm-1": 279, "symmetry": "Au (∥ b)", "relative_intensity": 32, "raman_active": false, "kinetic_energy": "O 85%"}, {"frequency_cm-1": 283, "symmetry": "Bu (⊥ b)", "relative_intensity": 80, "raman_active": false, "kinetic_energy": "O 38%, Sc 38%, Sb 16%"}, {"frequency_cm-1": 300, "symmetry": "Bu (⊥ b)", "relative_intensity": 3, "raman_active": false, "kinetic_energy": "O 44%, Ca 23%, Sc 22%"}, {"frequency_cm-1": 313, "symmetry": "Ag", "relative_intensity": null, "raman_active": true, "kinetic_energy": "O 88%"}, {"frequency_cm-1": 314, "symmetry": "Au (∥ b)", "relative_intensity": 48, "raman_active": false, "kinetic_energy": "Sc 56%, O 41%"}, {"frequency_cm-1": 314, "symmetry": "Bu (⊥ b)", "relative_intensity": 16, "raman_active": false, "kinetic_energy": "O 56%, Sc 25%"}, {"frequency_cm-1": 317, "symmetry": "Bu (⊥ b)", "relative_intensity": 28, "raman_active": false, "kinetic_energy": "O 41%, Sc 37%"}, {"frequency_cm-1": 318, "symmetry": "Bg", "relative_intensity": null, "raman_active": true, "kinetic_energy": "O 79%, Ca 21%"}, {"frequency_cm-1": 327, "symmetry": "Au (∥ b)", "relative_intensity": 77, "raman_active": false, "kinetic_energy": "O 58%, Sc 17%"}, {"frequency_cm-1": 343, "symmetry": "Au (∥ b)", "relative_intensity": 34, "raman_active": false, "kinetic_energy": "O 60%, Ca 19%"}, {"frequency_cm-1": 364, "symmetry": "Ag", "relative_intensity": null, "raman_active": true, "kinetic_energy": "O 95%"}, {"frequency_cm-1": 366, "symmetry": "Au (∥ b)", "relative_intensity": 3, "raman_active": false, "kinetic_energy": "O 37%, Sc 32%, Sb 26%"}, {"frequency_cm-1": 380, "symmetry": "Bu (⊥ b)", "relative_intensity": 81, "raman_active": false, "kinetic_energy": "O 56%, Sb 23%, Sc 20%"}, {"frequency_cm-1": 382, "symmetry": "Bu (⊥ b)", "relative_intensity": 20, "raman_active": false, "kinetic_energy": "O 65%, Sc 22%"}, {"frequency_cm-1": 389, "symmetry": "Bg", "relative_intensity": null, "raman_active": true, "kinetic_energy": "O 93%"}, {"frequency_cm-1": 392, "symmetry": "Bu (⊥ b)", "relative_intensity": 90, "raman_active": false, "kinetic_energy": "O 67%, Sb 18%"}, {"frequency_cm-1": 437, "symmetry": "Bg", "relative_intensity": null, "raman_active": true, "kinetic_energy": "O 99%"}, {"frequency_cm-1": 437, "symmetry": "Ag", "relative_intensity": null, "raman_active": true, "kinetic_energy": "O 100%"}, {"frequency_cm-1": 442, "symmetry": "Bu (⊥ b)", "relative_intensity": 2, "raman_active": false, "kinetic_energy": "O 51%, Sc 21%, Sb 15%"}, {"frequency_cm-1": 443, "symmetry": "Ag", "relative_intensity": null, "raman_active": true, "kinetic_energy": "O 100%"}, {"frequency_cm-1": 444, "symmetry": "Au (∥ b)", "relative_intensity": 2, "raman_active": false, "kinetic_energy": "O 54%, Sc 20%, Sb 18%"}, {"frequency_cm-1": 469, "symmetry": "Bg", "relative_intensity": null, "raman_active": true, "kinetic_energy": "O 100%"}, {"frequency_cm-1": 512, "symmetry": "Au (∥ b)", "relative_intensity": 4, "raman_active": false, "kinetic_energy": "O 71%, Sc 18%"}, {"frequency_cm-1": 556, "symmetry": "Ag", "relative_intensity": null, "raman_active": true, "kinetic_energy": "O 100%", "motion": "stretches Sb–O and Sc–O"}, {"frequency_cm-1": 559, "symmetry": "Bg", "relative_intensity": null, "raman_active": true, "kinetic_energy": "O 100%", "motion": "stretches Sb–O"}, {"frequency_cm-1": 559, "symmetry": "Ag", "relative_intensity": null, "raman_active": true, "kinetic_energy": "O 100%", "motion": "stretches Sb–O and Sc–O"}, {"frequency_cm-1": 600, "symmetry": "Au (∥ b)", "relative_intensity": 20, "raman_active": false, "kinetic_energy": "O 92%", "motion": "stretches Sb–O"}, {"frequency_cm-1": 600, "symmetry": "Bu (⊥ b)", "relative_intensity": 8, "raman_active": false, "kinetic_energy": "O 94%", "motion": "stretches Sb–O"}, {"frequency_cm-1": 611, "symmetry": "Au (∥ b)", "relative_intensity": 98, "raman_active": false, "kinetic_energy": "O 94%", "motion": "stretches Sb–O"}, {"frequency_cm-1": 617, "symmetry": "Bu (⊥ b)", "relative_intensity": 100, "raman_active": false, "kinetic_energy": "O 94%", "motion": "stretches Sb–O and Sc–O"}, {"frequency_cm-1": 619, "symmetry": "Au (∥ b)", "relative_intensity": 0, "raman_active": false, "kinetic_energy": "O 94%", "motion": "stretches Sb–O"}, {"frequency_cm-1": 627, "symmetry": "Bu (⊥ b)", "relative_intensity": 92, "raman_active": false, "kinetic_energy": "O 95%", "motion": "stretches Sb–O and Sc–O"}, {"frequency_cm-1": 711, "symmetry": "Bg", "relative_intensity": null, "raman_active": true, "kinetic_energy": "O 97%", "motion": "stretches Sb–O and Sc–O"}, {"frequency_cm-1": 735, "symmetry": "Bg", "relative_intensity": null, "raman_active": true, "kinetic_energy": "O 100%", "motion": "stretches Sb–O and Sc–O"}, {"frequency_cm-1": 750, "symmetry": "Ag", "relative_intensity": null, "raman_active": true, "kinetic_energy": "O 100%", "motion": "stretches Sb–O and Sc–O"}]}, "structure": {"cell": {"a": 5.49, "b": 5.643, "c": 9.582, "beta": 124.96}, "sites": [["Ca", "4e", 0.2624, 0.05, 0.7497], ["Sc", "2a", 0, 0, 0], ["Sb", "2d", 0.5, 0, 0.5], ["O", "4e", 0.1615, 0.0329, 0.2574], ["O", "4e", 0.2583, 0.6974, 0.049], ["O", "4e", 0.3582, 0.211, 0.0519]], "relaxed_in": "r²SCAN", "starting_structure": "a calculated one from the Materials Project"}, "ground_state": {"method": "r²SCAN", "program": "dft", "energy_above_hull_meV_per_atom": 0, "magnetic_order": "none"}, "notes_on_the_results": {"notes": ["The second strongest line, at 611 cm⁻¹, is 98% as strong as the strongest, so a small error could make them change places.", "The Born charges, as means over directions and each element's atoms, are 2.41 for Ca, 4.15 for Sc, 4.94 for Sb and −2.32 for O."]}, "run_times": {"this_property": ["r²SCAN DFPT Γ-point phonons, permittivity and Born charges with their ground state (20 atoms, 36 k-points, further k-points of its own for the field's response): 42 s on 16 vCPUs (AMD EPYC)."]}}